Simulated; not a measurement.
{"formula": "Cu2Al2TeSe3", "space_group": "C2", "property": "point defect", "of": {"defect": "Si on Al's site"}, "method": {"name": "HSE06 supercell at one k-point, with the atoms held where r²SCAN left them after a search in PBEsol, and corrected for its size", "program": "VASP 6.6.1, with our DFT code for the band gap and the permittivities, and pydefect 0.10.1 for the correction", "known_error": "Twenty donors' levels were 0.13 eV from measured ones on average, but the eight deeper than 0.1 eV were 0.3 off and the worst 1.2."}, "notes": ["Charges from +1 to −1 were calculated, in a supercell of 48 atoms whose images lie 10.7 Å apart. There, at one mean-value k-point, away from Γ, VASP relaxed twelve defect structures with PBEsol, and then, with r²SCAN, the best at each charge that the defect held. A relaxation stops, often at its first step in the second functional, once it is predicted to gain under 4 meV more in the first or 8 meV in the second, and that gain is counted. One that runs out of steps may have up to 50 meV left. The size correction (after Kumagai and Oba) uses a static permittivity of 9.1 to 9.6 by axis.", "Only the nearest neighbours are listed, so longer bonds may be left out.", "The remaining notes are on the crystal's structure and ground state.", "r²SCAN puts Cu's and Ag's filled d levels too high, so such a compound's gap is typically 0.6 to 1.1 eV too narrow, and can close."], "caution": "Some of these results are doubtful; see the notes after them.", "structure": {"cell": {"a": 12.59, "b": 5.707, "c": 5.71, "beta": 116.33}, "sites": [["Cu", "4c", 0.1308, 0, 0.8678], ["Al", "4c", 0.1294, 0.5241, 0.3908], ["Te", "2a", 0, 0.2559, 0], ["Se", "2b", 0, 0.7636, 0.5], ["Se", "4c", 0.25, 0.2647, 0.746]], "relaxed_in": "r²SCAN", "starting_structure": "a calculated one from the Open Quantum Materials Database"}, "values": {"host_band_gap_eV": 2.09, "stable_charges": [1, 0, -1], "transition_levels": [{"charges": "+1/0", "above_valence_band_eV": 1.58, "below_conduction_band_eV": 0.51}, {"charges": "0/-1", "above_valence_band_eV": 1.62, "below_conduction_band_eV": 0.47}]}, "ground_state": {"method": "r²SCAN", "program": "our DFT code", "energy_above_hull_meV_per_atom": 16, "magnetic_order": "none"}, "notes_on_the_results": {"notes": ["VASP then ran HSE06 on three of the defect's structures and on the perfect cell, with the atoms held. Those are the states that were stable in r²SCAN or might become so, and the hybrid hasn't tested any other charge. The valence-band top is the perfect cell's highest level, moved by r²SCAN's step from its k-point to the true top, and the gap of 2.1 eV is HSE06's by our DFT code. These values leave out spin–orbit coupling, which narrows the ground state's gap by 0.04 eV.", "As the Fermi level rises through the gap, the defect's charge goes from +1 to 0, then −1. (+1/0) lies 1.58 eV above the valence-band top and 0.51 eV below the conduction-band bottom. (0/−1) lies 1.62 eV above the valence-band top and 0.47 eV below the conduction-band bottom.", "Counting from the valence-band top, the study from r²SCAN's energies, in the same gap, has (+1/0) at 1.57 eV; (0/−1) at 1.65 eV.", "At a charge of +1, it has 3 Se at 2.35 Å and 1 Te at 2.53 Å, where Al had 3 Se at 2.42 Å and 1 Te at 2.60 Å. At a charge of 0, with one unpaired electron and 76% of the atoms' spin on one Si and three Se, it has 3 Se at 2.45 to 2.49 Å and 1 Te at 2.62 Å, where Al had 3 Se at 2.42 Å and 1 Te at 2.60 Å. At a charge of −1, it has 3 Se at 2.49 to 2.55 Å and 2 Cu at 2.52 to 2.77 Å, where Al had 3 Se at 2.42 Å and 1 Te at 2.60 Å (of which 1 Te is now 3.89 Å away), and lies 1.5 Å off the site.", "The charge 0 is stable by only 0.02 eV, which is within this method's error, so it may not be stable at all."]}, "run_times": {"this_property": ["Our DFT code, r²SCAN single point (8 atoms, 48 k-points): 7 s on 4 vCPUs (Intel Xeon 6975P-C).", "Our DFT code, HSE06 single point with band energies (8 atoms, 75 k-points, bands at 2 k-points): 97 s on 16 vCPUs (AMD EPYC).", "Our DFT code, r²SCAN single point with band energies (8 atoms, 5×5×5 k-mesh, bands at 4 k-points): 20 s on 4 vCPUs (AMD EPYC).", "Our DFT code, r²SCAN DFPT Γ-point phonons, permittivity and Born charges with their ground state (8 atoms, 128 k-points, further k-points of its own for the field's response): 79 s on 16 vCPUs (AMD EPYC).", "pydefect, finite-size charge corrections, 18 runs: 2 to 3 s each on 4 vCPUs (AMD EPYC), summing to 43 s.", "Its runs, timed or not, include those on the perfect crystal, and the semilocal search for the defect's structures."]}}